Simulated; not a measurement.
{"formula": "Cu2O(SO4)", "space_group": "C2/m", "property": "surface energy and band edges", "of": {"face": "(1 0 -1)", "termination": "O, with O at 0.77 Å and Cu at 0.89 Å beneath it as cut"}, "method": {"name": "r²SCAN on a slab, with HSE06 for the band edges that are marked so", "program": "dft", "known_error": "Magnets with a gap are untested, and on ten faces of other crystals ionisation energies were on average 0.8 eV too low in r²SCAN and 0.4 eV off in HSE06, and up to 1.7 and 1.1 too low."}, "notes": ["The slab was started in the crystal's magnetic order, and no other was tried at the face.", "The band edges are the crystal's own, and leave out the face's states in the gap.", "The moments are sizes, for each element's outermost atoms, however deep those lie. Each is within a sphere whose radius is about 0.4 of its atom's shortest bond, so a change in that bond at the face changes the value by that alone.", "The slab's atoms weren't shaken in DFT, so any distortion that orders the orbitals at the face may have been missed. In our tests with a U on six faces whose ions have a choice of orbitals, shaking lowered two surface energies, by 12 and 23%.", "The slab is bare and stoichiometric. A learned potential (PET-OMat) chose its cut and starting positions, from which r²SCAN relaxed it, with its middle held. A reconstruction may have been missed.", "The remaining notes are on the crystal's structure and ground state.", "r²SCAN can choose the wrong magnetic order, or give one to a crystal that really has none."], "caution": "The crystal's structure or ground state is in some doubt; see the notes after the results.", "structure": {"cell": {"a": 9.352, "b": 6.302, "c": 7.67, "beta": 122.55}, "sites": [["Cu", "4e", 0.25, 0.25, 0], ["Cu", "4i", 0.0723, 0, 0.2183], ["S", "4i", 0.4014, 0, 0.6842], ["O", "4i", 0.1505, 0, 0.0214], ["O", "4i", 0.2975, 0, 0.4571], ["O", "4i", 0.3012, 0, 0.7782], ["O", "8j", 0.0137, 0.3076, 0.7494]], "relaxed_in": "r²SCAN", "starting_structure": "a measured one from the Crystallography Open Database", "slab": {"atoms": 96, "thickness_A": 21.8, "surface_cell": {"a": 6.3, "b": 8.31, "gamma": 90.0}}}, "values": {"surface_energy_J_per_m2": 0.29, "ionisation_energy_eV": 7.17, "electron_affinity_eV": 6.07, "ionisation_energy_hse06_eV": 8.46, "electron_affinity_hse06_eV": 4.98, "gap_at_face_eV": 0.95, "filled_surface_states_above_valence_top_eV": 0.15, "tensile_surface_stress_averaged_over_directions_N_per_m": 0.5, "outer_atoms_move_out_from_slab_middle_A": {"O": 0.0}, "moment_within_spheres_of_topmost_atoms_μB": {"Cu": 0.62}, "their_moment_within_spheres_in_the_crystal_μB": {"Cu": 0.65}}, "ground_state": {"method": "r²SCAN", "program": "dft", "energy_above_hull_meV_per_atom": 17, "magnetic_order": "antiferromagnetic"}, "notes_on_the_results": {"notes": ["The cut breaks 3.8 Cu–O (2.00 Å) bonds per nm², besides 7.6 Cu–O (2.53 to 2.56 Å) contacts, for the two new faces together.", "The remaining notes are on the crystal's structure and ground state.", "In its magnetic order, a distortion shifts atoms by up to 0.02 Å, which is averaged out in the structure that is given.", "Without a U, the gap in r²SCAN of a compound with moments on an open d shell can be several times too narrow."]}, "run_times": {"this_property": ["The learned potential PET-OMat, first guess at the structure, which DFT may not use (32 atoms): 10 s on 4 vCPUs (Intel Xeon).", "The learned potential PET-OMat, screening and relaxations of candidate slabs, 4 runs: from 4.0 min (at most 96 atoms, 1 face) to 11 min (at most 200 atoms, 7 faces) on 16 vCPUs (Intel Xeon), summing to 28 min.", "r²SCAN relaxation in a fixed cell, 6 runs (spin-polarised, cell with vacuum): from 80 s (64 atoms, 6 k-points, 6 steps) to 14 min (160 atoms, 9 k-points, 8 steps) on 16 vCPUs (AMD EPYC), summing to 29 min.", "r²SCAN single point, 12 runs (spin-polarised): from 32 s (32 atoms, 90 k-points) to 7.4 min (160 atoms, 12 k-points, cell with vacuum) on 16 vCPUs (AMD EPYC), summing to 23 min.", "r²SCAN single point with band energies, 4 runs (spin-polarised): from 16 s (32 atoms, 24 k-points, bands at 1 k-point) to 14 min (160 atoms, 12 k-points, bands at 17 k-points, cell with vacuum) on 16 vCPUs (AMD EPYC), summing to 24 min.", "HSE06 single point with band energies (32 atoms, 24 k-points, bands at 3 k-points, spin-polarised): 3.0 min on 16 vCPUs (AMD EPYC).", "HSE06 single point, 3 runs (spin-polarised, cell with vacuum): from 4.7 min (64 atoms, 6 k-points) to 7.1 min (96 atoms, 4 k-points) on 16 vCPUs (AMD EPYC), summing to 17 min.", "Together these used 33 vCPU-hours.", "These runs were for 3 cuts of its faces together."]}}